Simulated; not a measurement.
{"formula": "K3CrO4", "space_group": "Fmm2", "property": "infrared spectrum", "method": {"name": "r²SCAN+U (U = 1 eV on Cr), from the harmonic vibrations at Γ and the Born charges, with those charges from Berry phases, and with the electronic permittivity in HSE06", "program": "dft", "known_error": "In our tests of r²SCAN on 200 measured infrared and Raman lines of 41 crystals, half of the frequencies were within 1.6% and nine in ten within 7%, soft ones worst, but no intensity was compared with a measurement; none of those tests was on a magnet."}, "notes": ["In our tests HSE06's electronic permittivity was 5% below the measured one in MnO, and 7 to 25% below PBEsol+U's in four oxides.", "By symmetry, the optical modes are 3A2, seen in Raman spectra alone; and 6A1 + 6B1 + 6B2, seen in both Raman and infrared spectra.", "Only a few kinds of bond are examined in naming a mode's motion, so it may also stretch others.", "The lines are at their harmonic, transverse frequencies. Stability away from Γ wasn't calculated. Intensities are areas, averaged over directions and for a mole of the formula as it's written. A relative one has the largest as 100, and is null where symmetry forbids the line. Brackets give the direction of the field that is absorbed. Only the main shares of the kinetic energy are given.", "The remaining notes are on the crystal's structure and ground state.", "r²SCAN+U can choose the wrong magnetic order, or give one to a crystal that really has none."], "caution": "Some of these results are doubtful; see the notes after them.", "values": {"infrared_active_lines": 18, "strongest_line_cm-1": 773, "its_intensity_km_per_mol": 977, "total_intensity_km_per_mol": 3563, "highest_polar_longitudinal_frequency_cm-1": 866, "lines": [{"frequency_cm-1": 73, "symmetry": "B2 (∥ b)", "relative_intensity": 7, "raman_active": true, "kinetic_energy": "K 72%, O 18%"}, {"frequency_cm-1": 89, "symmetry": "A1 (∥ c)", "relative_intensity": 5, "raman_active": true, "kinetic_energy": "K 81%"}, {"frequency_cm-1": 118, "symmetry": "B1 (∥ a)", "relative_intensity": 0, "raman_active": true, "kinetic_energy": "K 64%, O 36%"}, {"frequency_cm-1": 130, "symmetry": "B1 (∥ a)", "relative_intensity": 8, "raman_active": true, "kinetic_energy": "K 66%, O 21%"}, {"frequency_cm-1": 139, "symmetry": "B2 (∥ b)", "relative_intensity": 0, "raman_active": true, "kinetic_energy": "K 77%, O 23%"}, {"frequency_cm-1": 141, "symmetry": "A2", "relative_intensity": null, "raman_active": true, "kinetic_energy": "K 98%"}, {"frequency_cm-1": 153, "symmetry": "A1 (∥ c)", "relative_intensity": 22, "raman_active": true, "kinetic_energy": "K 67%, O 25%"}, {"frequency_cm-1": 159, "symmetry": "B2 (∥ b)", "relative_intensity": 1, "raman_active": true, "kinetic_energy": "K 50%, O 49%"}, {"frequency_cm-1": 170, "symmetry": "B1 (∥ a)", "relative_intensity": 8, "raman_active": true, "kinetic_energy": "K 47%, O 45%"}, {"frequency_cm-1": 196, "symmetry": "B1 (∥ a)", "relative_intensity": 6, "raman_active": true, "kinetic_energy": "K 72%, O 26%"}, {"frequency_cm-1": 230, "symmetry": "A2", "relative_intensity": null, "raman_active": true, "kinetic_energy": "O 98%", "motion": "turns CrO₄ groups"}, {"frequency_cm-1": 250, "symmetry": "B2 (∥ b)", "relative_intensity": 15, "raman_active": true, "kinetic_energy": "K 50%, O 35%, Cr 15%"}, {"frequency_cm-1": 290, "symmetry": "A1 (∥ c)", "relative_intensity": 0, "raman_active": true, "kinetic_energy": "O 98%", "motion": "bends CrO₄ groups"}, {"frequency_cm-1": 308, "symmetry": "A2", "relative_intensity": null, "raman_active": true, "kinetic_energy": "O 100%", "motion": "bends CrO₄ groups"}, {"frequency_cm-1": 326, "symmetry": "A1 (∥ c)", "relative_intensity": 11, "raman_active": true, "kinetic_energy": "O 65%, Cr 34%", "motion": "bends CrO₄ groups"}, {"frequency_cm-1": 376, "symmetry": "B1 (∥ a)", "relative_intensity": 7, "raman_active": true, "kinetic_energy": "O 77%, Cr 22%", "motion": "bends CrO₄ groups"}, {"frequency_cm-1": 399, "symmetry": "B2 (∥ b)", "relative_intensity": 5, "raman_active": true, "kinetic_energy": "O 84%, Cr 16%", "motion": "bends CrO₄ groups"}, {"frequency_cm-1": 713, "symmetry": "A1 (∥ c)", "relative_intensity": 87, "raman_active": true, "kinetic_energy": "O 76%, Cr 24%", "motion": "stretches Cr–O antisymmetrically"}, {"frequency_cm-1": 773, "symmetry": "B2 (∥ b)", "relative_intensity": 100, "raman_active": true, "kinetic_energy": "O 63%, Cr 37%", "motion": "stretches Cr–O antisymmetrically"}, {"frequency_cm-1": 801, "symmetry": "B1 (∥ a)", "relative_intensity": 78, "raman_active": true, "kinetic_energy": "O 68%, Cr 32%", "motion": "stretches Cr–O antisymmetrically"}, {"frequency_cm-1": 809, "symmetry": "A1 (∥ c)", "relative_intensity": 3, "raman_active": true, "kinetic_energy": "O 98%", "motion": "stretches Cr–O symmetrically"}]}, "structure": {"cell": {"a": 8.024, "b": 10.095, "c": 6.81}, "sites": [["K", "4a", 0, 0, 0], ["K", "8b", 0.25, 0.25, 0.156], ["Cr", "4a", 0, 0, 0.4997], ["O", "8c", 0, 0.1479, 0.3751], ["O", "8d", 0.1714, 0, 0.6464]], "relaxed_in": "r²SCAN+U (U = 1 eV on Cr)", "starting_structure": "a calculated one from the Materials Project"}, "ground_state": {"method": "r²SCAN+U", "program": "dft", "energy_above_hull_meV_per_atom": 43, "magnetic_order": "antiferromagnetic", "kind_of_order_is_decided_in_this_method": false}, "notes_on_the_results": {"notes": ["The second strongest line, at 713 cm⁻¹, is 87% as strong as the strongest, so a small error could make them change places.", "The Born charges, as means over directions and each element's atoms, are 1.20 for K, 3.18 for Cr and −1.70 for O. A line's dipole needn't follow from the mean Born charges, since their principal values run from −3.05 to −1.05 for O.", "The remaining notes are on the crystal's structure and ground state.", "The crystal's relaxation began in space group I-42m with 8 atoms in the primitive cell, and didn't keep that symmetry.", "The crystal lies 43 meV per atom above another structure of this formula, one from Alexandria in space group Pnma.", "The magnetic order is undecided, since the lowest states are too close to rank with confidence.", "The pattern of the opposed spins is in doubt, since the order that was lowest in rougher runs seems to lack a change of structure by which the ground state gained. The gap depends on the order: in r²SCAN+U and on the same k-points, another state, with a net moment of 1.0 μB per formula unit, has a gap that is 0.24 eV narrower.", "In our tests on oxides of tetravalent or pentavalent Cr, so narrow a gap in r²SCAN with a U was typically a quarter of HSE06's. So it may be several times too narrow, though the only one that we could set against measurement was too wide."]}, "run_times": {"this_property": ["r²SCAN+U finite-difference Γ-point phonons with their ground state (16 atoms, 96 k-points, spin-polarised): 4.6 min on 16 vCPUs (AMD EPYC).", "r²SCAN+U single point with Berry-phase polarisation, 19 runs (16 atoms, 180 k-points, spin-polarised): 15 to 60 s each on 16 vCPUs (AMD EPYC), summing to 12 min.", "HSE06 single point (16 atoms, 32 k-points, spin-polarised): 3.5 min on 16 vCPUs (AMD EPYC).", "HSE06 DFPT permittivity and Born charges with their ground state (16 atoms, 32 k-points, further k-points of its own for the field's response, spin-polarised): 3.0 min on 32 vCPUs (AMD EPYC).", "Together these used 6.9 vCPU-hours."]}}